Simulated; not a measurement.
{"formula": "Mg2GeO4", "space_group": "Fd-3m", "property": "vacancy", "of": {"defect": "Mg vacancy", "charge": 0}, "method": {"name": "r²SCAN supercell, relaxed in a fixed cell", "program": "dft", "known_error": "In 25 pure metals the vacancy's energy was 0.3 eV from the measured one on average and up to 1.1 eV off, and five vacancies other than O's in compounds with a gap were 0.2 to 1.1 eV too low; no alloy or metallic compound was checked, and of magnetic compounds only two oxides, whose O vacancies were 0.3 and 0.9 eV too high."}, "notes": ["It is in a supercell of 84 atoms that repeats every 10.1 Å.", "In the compound the chemical potential of Mg is at most its element's, and wherever it is lower, the vacancy costs less by as much.", "Only the neutral defect was calculated, though in a crystal with a gap a charged one may cost less.", "The remaining notes are on the crystal's structure and ground state.", "The measured crystal that matches it was made under high pressure, and may be only metastable at normal pressure.", "The gap in r²SCAN is typically 20 to 30% too narrow, by our tests."], "caution": "Some of these results are doubtful; see the notes after them.", "structure": {"origin_choice": 2, "cell": {"a": 8.248}, "sites": [["Mg", "16c", 0, 0, 0], ["Ge", "8b", 0.375, 0.375, 0.375], ["O", "32e", 0.2502, 0.2502, 0.2502]], "relaxed_in": "r²SCAN", "starting_structure": "a measured one from the Crystallography Open Database"}, "values": {"formation_energy_with_its_atom_put_in_its_element_eV": 9.54, "the_same_with_no_atom_moved_eV": 10.13, "element_as": "hcp Mg (space group P6_3/mmc)", "change_of_net_moment_muB": 2.0}, "ground_state": {"method": "r²SCAN", "program": "dft", "energy_above_hull_meV_per_atom": 0, "magnetic_order": "none"}, "notes_on_the_results": {"notes": ["Relaxing moves the nearest atoms: 6 O by 0.09 Å outwards.", "The crystal's gap in r²SCAN is 4.12 eV, and the vacancy leaves 1.0 electrons in it, about 0.4 eV above the valence band, and 2.0 empty states in it, about 0.4 eV above the valence band.", "Many real oxides, nitrides and halides trap a hole on one or two anions beside a cation's vacancy, and a functional without exact exchange tends to spread it. So such a vacancy's empty levels may lie much deeper in the gap, and nothing here shows that it is a shallow acceptor.", "A learned potential (PET-OMat) gave DFT its first guess, and found no other low minimum by pushing the atoms around this vacancy. Two further starting structures for DFT had a new bond between two of the vacancy's anions. Those gave no clearly lower form. Also relaxed: the same site from a starting structure with bonded anions, 0.56 eV higher (its largest move is O's 0.76 Å, its shortest new contact is O–O at 1.49 Å and its highest filled level lies about 0.5 eV above the valence band); the same site from a starting structure with bonded anions, 2.55 eV higher (its largest move is O's 1.97 Å, its shortest new contact is O–O at 1.50 Å and its highest filled level lies about 1.0 eV above the valence band)."]}, "run_times": {"this_property": ["The learned potential PET-OMat, relaxations of a supercell with a vacancy (83 atoms, 1 defect position): 81 s on 16 vCPUs (AMD EPYC).", "r²SCAN relaxation in a fixed cell, 5 runs (8 k-points): from 16 s (84 atoms, 4 steps) to 80 s (83 atoms, 16 steps) on 16 vCPUs (AMD EPYC), summing to 3.6 min.", "r²SCAN single point, 10 runs (83 atoms, spin-polarised): from 32 s to 87 s (both of those: 8 k-points) on 16 vCPUs (AMD EPYC), summing to 8.3 min.", "r²SCAN single point, 2 runs (14 atoms): 5 s (48 k-points) and 8 s (162 k-points) on 4 vCPUs (AMD EPYC).", "Together these used 3.5 vCPU-hours.", "Its runs, timed or not, include those on the perfect crystal, but not any shared ones behind its element's energy."]}}